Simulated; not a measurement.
{"formula": "K2(N3)Cl", "space_group": "P4/mbm", "property": "spin–orbit splittings at the band edges", "method": {"name": "r²SCAN with spin–orbit coupling", "program": "dft", "known_error": "In our tests on 11 semiconductors with no atom heavier than tellurium, r²SCAN's split-off energies were typically 5% under the measured ones (in Carrier and Wei, arXiv:cond-mat/0403409), while its gaps are usually too narrow, and its spin splittings have had only one test against measurement (Sakano et al., arXiv:1205.3005)."}, "notes": ["The bands, and so the gap, were made self-consistent with spin–orbit coupling, with no atom moved.", "The crystal has an inversion, which with time reversal keeps every level twofold, so no band's spins are split.", "The remaining notes are on the crystal's structure and ground state.", "r²SCAN makes azides too stable beside N₂. So an azide can seem stable though the real one would release energy by giving off N₂.", "The gap in r²SCAN is typically 20 to 30% too narrow, by our tests."], "structure": {"cell": {"a": 5.775, "c": 7.239}, "sites": [["K", "4e", 0, 0, 0.2431], ["N", "2c", 0, 0.5, 0.5], ["N", "4h", 0.1437, 0.6437, 0.5], ["Cl", "2d", 0, 0.5, 0]], "relaxed_in": "r²SCAN", "starting_structure": "a calculated one, made by putting other elements into a structure from the Materials Project or the Crystallography Open Database and relaxing it with the learned potential PET-OMat"}, "values": {"r²SCAN_gap_without_the_coupling_eV": 4.41, "r²SCAN_gap_with_the_coupling_eV": 4.41, "valence_top_at": "Z", "conduction_bottom_at": "Z", "valence_spin_splitting_meV": 0, "valence_spin_splitting_coefficient_α_eV_Å": 0, "conduction_spin_splitting_meV": 0, "conduction_spin_splitting_coefficient_α_eV_Å": 0}, "ground_state": {"method": "r²SCAN", "program": "dft", "energy_above_hull_meV_per_atom": 27, "magnetic_order": "none"}, "notes_on_the_results": {"notes": ["Without the coupling, neither edge is a threefold level that lies clear of the other bands, so no split-off energy is given."]}, "run_times": {"this_property": ["r²SCAN+SOC single point with band energies (12 atoms, 36 k-points, with a search for the band edges over many further k-points): 10 s on 16 vCPUs (Intel Xeon)."]}}